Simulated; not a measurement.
{"formula": "Cs3CdH5", "space_group": "I4/mcm", "property": "refractive index and optical absorption", "method": {"name": "r²SCAN by independent particles, moved to HSE06's gap, without excitons, local fields, phonons or spin–orbit coupling", "program": "dft", "known_error": "In our tests on 54 crystals with direct gaps over 1.2 eV, it missed the refractive index measured below the gap by 3% on average, while Abbe numbers were about a quarter too high, and absorption near the edge was often only half the measured."}, "notes": ["The onsets share the error of HSE06's gap. In our tests on 150 semiconductors to which it gave 1 to 4 eV, HSE06 missed the measured gap by 0.3 eV on average, and was up to about 1 eV too narrow in ionic ones.", "The remaining notes are on the crystal's structure and ground state.", "The gap in r²SCAN is typically 20 to 30% too narrow, by our tests."], "values": {"refractive_index_at_long_wavelengths": 1.75, "electronic_permittivity": 3.07, "refractive_index_at_589_nm": 1.8, "refractive_index_at_589_nm_by_polarisation": {"across c": 1.8, "along c": 1.82}, "birefringence_at_long_wavelengths": 0.019, "birefringence_at_589_nm": 0.023, "abbe_number": 21, "onset_of_direct_absorption_at_1_per_μm_eV": 3.84, "onset_above_band_gap_eV": 0.21, "onset_of_direct_absorption_at_10_per_μm_eV": 4.86, "direct_absorption_at_589_nm_per_μm": 0, "efficiency_of_an_ideal_solar_cell_0.5_μm_thick_by_direct_absorption_percent": 0.3}, "structure": {"cell": {"a": 8.376, "c": 12.7}, "sites": [["Cs", "4a", 0, 0, 0.25], ["Cs", "8h", 0.1797, 0.6797, 0], ["Cd", "4b", 0, 0.5, 0.25], ["H", "4c", 0, 0, 0], ["H", "16l", 0.1243, 0.6243, 0.3365]], "relaxed_in": "r²SCAN", "starting_structure": "a calculated one from the Materials Project"}, "ground_state": {"method": "r²SCAN", "program": "dft", "energy_above_hull_meV_per_atom": 0, "magnetic_order": "none"}, "notes_on_the_results": {"notes": ["Every transition is moved up by 0.57 eV, which makes the least direct gap 3.63 eV, as in HSE06. That is also its band gap.", "The transition across r²SCAN's least direct gap, at Γ, is forbidden or nearly so: its Kane energy 2|p|²/m is under 0.01 eV. The first transition at that point whose mean Kane energy is 1 eV or more lies 0.18 eV higher.", "The polarisations' onsets lie close together: their spread, from where one reaches 1 per μm to where all do, is 0.01 eV.", "Up to 11 eV, the mean ε₂, smoothed, has peaks of 4.9 at 6.1 eV and 4.3 at 6.8 eV."]}, "run_times": {"this_property": ["HSE06 single point (18 atoms, 16 k-points): 12 s on 16 vCPUs (AMD EPYC).", "r²SCAN single point with independent-particle optics, 2 runs (18 atoms, 75 k-points): 14 s (1 k-point for the optics, 36 empty bands) and 5.0 min (82 empty bands) on 4 vCPUs (AMD EPYC).", "Together these used 24 vCPU-minutes."]}}